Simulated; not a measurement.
{"material": "anatase TiO₂ with 2 Y for Ti and 2 Cl for O in 8 formula units, in the lowest arrangement found, stress-free", "wanted": "its permittivity, soft modes and gap, as a capacitor's dielectric", "series": ["anatase TiO₂ with 2 Y for Ti in 8 formula units, made neutral, in the lowest arrangement found, stress-free: what makes it neutral changes", "anatase TiO₂ with 2 M for Ti and 2 Cl for O in 8 formula units, in the lowest arrangement found, stress-free: M changes", "anatase TiO₂ with n times 1 Y for Ti and 1 Cl for O, in the lowest arrangement found, stress-free: the share changes"], "method": "Plane-wave PAW DFT in VASP 6.6.1 (a patched build, r10), at 0 K and without spin, in a neutral periodic cell, Ti₆Y₂O₁₄Cl₂. It has a cutoff of 600 eV, mostly the GW potentials, a correction for Pulay stress, and 8 k-points, moved a quarter of a step off Γ. The learned potential PET-MAD relaxed all 90 distinct arrangements of the added and missing atoms. It then searched for distortions from 222 shaken starts, and PBEsol relaxed its lowest minimum. The arrangements had two searches, of which the second and longer favoured symmetric ones, and replaced the first only if PBEsol put it 3 meV per formula unit lower. Each functional relaxed the atoms and the lattice itself, and went on downhill wherever a vibration at Γ was unstable, alone or with a strain, whose stiffness was taken from the learned potential. So only distortions with this cell's period were tried. Force constants are by central differences: along all 69 directions in PBEsol, and along the soft and polar ones (15 in r²SCAN+rVV10 and 15 in the LDA) in the others, with PBEsol's between the rest. Optical permittivities and Born charges are by perturbation theory, which VASP doesn't have for meta-GGAs. So each permittivity that is labelled r²SCAN+rVV10 has that functional's structure and forces, but PBEsol's optical part and Born charges on that structure. For fields of 1 MV/cm, the atoms are relaxed at fixed strain under the field's forces on their zero-field Born charges, with the symmetry that the field leaves. Gaps are on a finer mesh through Γ. A hybrid's is for the r²SCAN+rVV10 structure, as PBEsol's gap there plus the hybrid's change from it on a coarse mesh. The dielectric-dependent hybrid is PBE0 with its share of exact exchange set to 1 over PBEsol's mean optical permittivity there.", "definitions": "Permittivities are relative and at fixed strain, for one domain with classical ions at 0 K, and have no part from moving walls, hopping defects or carriers. a, b and c are the conventional axes of the ideal anatase structure, as this cell deforms them. Where it shears them, values along a, b and c are along the three perpendicular directions that lie nearest to them. A mean is a third of the trace. A numerical range is for every force constant being 0.1 eV/Å² stiffer or softer, and a permittivity is given as over a value where a direction that carries a dipole is too flat to resolve. The permittivity between two fields is the change in electric displacement over the change in field, each applied to the relaxed cell. An axis's soft mode is the lowest transverse vibration that gives at least a tenth of the ions' permittivity along it, or else the one that gives most. Where several give about a tenth, a slight change in the forces can change which that is. A negative frequency is an imaginary one. A polar distortion is one that allows a polarisation which the ions on their ideal sites wouldn't, and may be only a dopant's off-centring. Shifts are from the nearest ideal sites, less the anions' mean shift. Their polarisation has no part from the electrons, and includes that of the atoms that move around a dopant or vacancy, which isn't ferroelectricity. Space groups hold within 0.012 Å, and coordinations are Hoppe's effective ones. A cell's framework is the bonds of the cations on Ti's sites, up to 1.3 times each one's mean length. The cell counts as its phase while it keeps most of the ideal framework's bonds, gains few others, and keeps roughly its shape, so it may be tilted, distorted, or rebuilt around a dopant.", "known_errors": ["Against measurements, where the first method is judged by marks that were set beforehand. In these checks alone, a cell with any polar distortion counts as having a 1/ε of 0, since none of the measured crystals is ferroelectric.", "1/ε of rutile, anatase, SnO₂ and GeO₂ at room temperature, in r²SCAN+rVV10, PBEsol and the LDA: 7 values are off by a mean 27%, 31% and 21%, or with signs −23%, −31% and −19% (mark 20%). That misses.", "1/ε of rutile, titanates and BaZrO₃ under 50 K, in r²SCAN+rVV10, PBEsol and the LDA: 6 values are off by a mean 32%, 49% and 31%, or with signs −27%, −49% and −2.7% (mark 20%). That misses.", "1/ε between undoped oxides or their axes, in r²SCAN+rVV10, PBEsol and the LDA: 20 changes are off by 23%, 24% and 26% of their mean size (mark 50%); the sign is right in 20, 20 and 20 of 20 (mark 80%). That passes. Scored again afterwards, with each polar cell's own permittivity: 20 changes are off by 24%, 26% and 26% of their mean size; the sign is right in 20, 19 and 20 of 20.", "1/ε with doping or alloying, in rutile, perovskites and MgO, where Al in rutile has only a sign, in r²SCAN+rVV10, PBEsol and the LDA: 7 changes are off by 132%, 122% and 136% of their mean size (mark 50%); the sign is right in 8, 5 and 7 of 10 (mark 80%). That misses. Scored again afterwards, with each polar cell's own permittivity: 7 changes are off by 62%, 72% and 63% of their mean size; the sign is right in 8, 6 and 7 of 10.", "SrTiO₃'s permittivity between ±1 MV/cm at room temperature, from a fit that is probably extrapolated, and which of two directions in rutile a field lowers more, in r²SCAN+rVV10, PBEsol and the LDA: 1 value is off by 39%, 54% and 17%, or with signs 39%, 54% and 17% (mark 30%); the sign is right in 1, 1 and 1 of 1 (mark 100%). That misses.", "Undoped oxides' soft modes at room temperature, in r²SCAN+rVV10, PBEsol and the LDA: 11 values are off by a mean 17%, 27% and 15%, or with signs −14%, −27% and −9% (mark 15%). That misses.", "Undoped oxides' lattice constants at room temperature, in r²SCAN+rVV10, PBEsol and the LDA: 12 values are off by a mean 0.2%, 0.3% and 1.2%, or with signs −0.2%, −0.3% and −1.2% (mark 0.5%). That passes.", "Undoped oxides' optical permittivity, which for the first method is PBEsol's on its structure, in r²SCAN+rVV10, PBEsol and the LDA: 7 values are off by a mean 15%, 16% and 15%, or with signs 15%, 16% and 15% (mark 10%). That misses.", "Undoped oxides' gaps, mostly optical ones, in HSE06, the dielectric-dependent hybrid, r²SCAN+rVV10, PBEsol and the LDA: 18 values are off by a mean 8%, 6%, 29%, 42% and 40%, or with signs −2.6%, 3.0%, −29%, −42% and −40% (mark 10%); 11 changes are off by 38%, 20%, 38%, 48% and 43% of their mean size (mark 50%); the sign is right in 10, 11, 10, 9 and 10 of 11 (mark 80%). That passes.", "A ferroelectric cell's permittivity is that of one frozen domain. So a dopant or strain that makes it more polar can lower it here, and yet raise it at room temperature, by bringing the Curie point nearer. No such permittivity has a check against measurements.", "A finer k-mesh moved a soft mode's force constant by up to 0.1 eV/Å² in rutile, anatase and SrTiO₃, which is about 3% of a permittivity of 100, and 30% of one of 1,000. Equivalent axes can differ by as much. Four cases were repeated whole on finer meshes, which moved their gaps by under 1%.", "In the first 63 repeats in Quantum ESPRESSO, with other potentials, PBEsol's 1/ε differed by a median 3%. Soft crystals differed more: KTaO₃'s permittivity was about 330 here and 2,500 there, and BaO's 109 and 75.", "A doped cell is one arrangement, and not an average over them. So the arrangement, and the cell's shape, can decide the sign of a change, and of a trend with the share.", "The learned potential slightly favours polar forms. Of the first 135 cells that were searched again from another seed, two ended lower, by 1 and 4 meV per formula unit. "], "static_permittivity_along_a_b_c": {"r²SCAN+rVV10": [27.9, 47.6, 19.9], "PBEsol": [29.9, 54.8, 21.3], "LDA": [28.1, 41.3, 18.2]}, "mean_static_permittivity": {"r²SCAN+rVV10": 31.8, "PBEsol": 35.4, "LDA": 29.2}, "principal_static_permittivities": {"r²SCAN+rVV10": [15.1, 26.5, 53.9], "PBEsol": [15.6, 28.3, 62.2], "LDA": [15.2, 27.5, 44.9]}, "optical_permittivity_along_a_b_c": {"PBEsol on the r²SCAN+rVV10 structure": [5.55, 5.12, 5.07], "PBEsol": [5.55, 5.13, 5.08], "LDA": [5.66, 5.24, 5.18]}, "along b (the most polarisable axis in PBEsol)": {"static_permittivity's_numerical_range": {"r²SCAN+rVV10": [45.7, 49.9], "PBEsol": [52.2, 58.1], "LDA": [40.0, 42.8]}, "permittivity_between_fields_of_±1_MV_per_cm": {"r²SCAN+rVV10": 50.3, "PBEsol": 61.9, "LDA": 41.6}, "polarisation_gained_in_each_field_uC_per_cm2": {"r²SCAN+rVV10": [4.37, 4.37], "PBEsol": [5.39, 5.39], "LDA": [3.59, 3.59]}, "energy_stored_in_each_field_J_per_cm3": {"r²SCAN+rVV10": [2.23, 2.23], "PBEsol": [2.84, 2.84], "LDA": [1.79, 1.79]}}, "soft_mode_along_a_b_c_per_cm": {"r²SCAN+rVV10": [288, 57, 57], "PBEsol": [125, 57, 57], "LDA": [141, 141, 96]}, "its_share_of_the_ions'_permittivity": {"r²SCAN+rVV10": [0.22, 0.12, 0.14], "PBEsol": [0.12, 0.16, 0.14], "LDA": [0.12, 0.2, 0.13]}, "the_cell's_lowest_and_highest_optical_vibration_per_cm": {"PBEsol": [57, 788]}, "gap_eV": {"r²SCAN+rVV10": 2.95, "PBEsol": 2.55, "LDA": 2.53, "HSE06": 4.13, "dielectric-dependent hybrid": 4.31}, "dielectric-dependent_hybrid's_share_of_exact_exchange": 0.191, "space_group": {"r²SCAN+rVV10": "P-1", "PBEsol": "P-1", "LDA": "P-1"}, "a_b_c_A": {"r²SCAN+rVV10": [3.85, 3.935, 10.654], "PBEsol": [3.849, 3.931, 10.627], "LDA": [3.812, 3.886, 10.536]}, "angles_deg": {"r²SCAN+rVV10": [83.7, 96.5, 91.0], "PBEsol": [84.2, 96.4, 91.1], "LDA": [83.9, 96.4, 91.1]}, "volume_per_formula_unit_A3": {"r²SCAN+rVV10": 39.85, "PBEsol": 39.73, "LDA": 38.56}, "mean_polar_shift_of_Ti_along_a_b_c_A": {"r²SCAN+rVV10": [0.0, 0.0, 0.0], "PBEsol": [0.0, 0.0, 0.0], "LDA": [0.0, 0.0, 0.0]}, "what_explains_them_in_r²SCAN+rVV10": {"by_element": {"Y": {"mean_bond_A": 2.27, "shortest_bond_A": 2.178, "coordination": 5.1, "largest_shift_A": 0.54, "mean_PBEsol_born_charge_along_a_b_c_e": [4.47, 4.0, 4.37]}, "Ti": {"mean_bond_A": 1.919, "shortest_bond_A": 1.776, "coordination": 5.1, "largest_shift_A": 0.81, "mean_PBEsol_born_charge_along_a_b_c_e": [5.8, 4.94, 4.72]}, "O": {"largest_shift_A": 0.79, "mean_PBEsol_born_charge_along_a_b_c_e": [-3.0, -2.43, -2.48]}, "Cl": {"largest_shift_A": 1.22, "mean_PBEsol_born_charge_along_a_b_c_e": [-0.83, -1.8, -1.2]}}, "framework's_bonds": {"ideal": 48, "lost": 4, "new": 0}, "valence_edge": {"over_the_mean_potential_at_the_oxygen_cores_eV": 122.04, "elements'_shares": {"O": 0.94}}, "conduction_edge": {"over_the_mean_potential_at_the_oxygen_cores_eV": 124.99, "elements'_shares": {"Ti": 0.96}}}, "changes": {"from": "anatase TiO₂, stress-free", "1000 over the mean static permittivity": {"r²SCAN+rVV10": 10.4, "PBEsol": 9.0, "LDA": 11.8, "methods_agree_on_the_sign": "yes"}, "the permittivity between fields of ±1 MV/cm along the most polarisable axis": {"r²SCAN+rVV10": -7.0, "PBEsol": -0.7, "LDA": -11.5, "methods_agree_on_the_sign": "too close to tell"}, "the gap, in eV": {"r²SCAN+rVV10": 0.4, "PBEsol": 0.41, "LDA": 0.42, "HSE06": 0.44, "dielectric-dependent hybrid": 0.81, "methods_agree_on_the_sign": "yes"}}, "r²SCAN+rVV10_structure": {"cell_A": [[3.817, 3.901, -0.005], [3.87, -3.956, -0.45], [0.571, -0.561, -10.623]], "fractional_positions": {"Y": "0.0889 0.5314 0.5130; 0.1611 0.2186 0.2370", "Ti": "0.5179 0.0814 0.5559; 0.9930 0.9620 0.9793; 0.2570 0.7880 0.7707; 0.7620 0.3193 0.7638; 0.7321 0.6686 0.1941; 0.4880 0.4307 0.9862", "O": "0.9300 0.4908 0.3019; 0.0242 0.5383 0.7338; 0.9850 0.0097 0.7987; 0.2258 0.2117 0.0162; 0.3200 0.2592 0.4481; 0.4559 0.0884 0.7268; 0.8970 0.9681 0.1611; 0.3530 0.7819 0.5889; 0.2650 0.7403 0.9513; 0.5285 0.5467 0.8044; 0.7600 0.3261 0.5847; 0.7941 0.6616 0.0232; 0.7215 0.2033 0.9456; 0.4900 0.4239 0.1653", "Cl": "0.3891 0.8051 0.3044; 0.8609 0.9449 0.4456"}}, "notes_on_the_results": {"doubts": ["The functionals end in different forms of the anatase cell, whose framework's bonds number 44 in r²SCAN+rVV10, 44 in PBEsol and 48 in the LDA."]}, "run_times": ["a search with the learned potential PET-MAD (24 atoms): 260 s on 16 vCPUs (AMD EPYC).", "a search with the learned potential PET-MAD (24 atoms): 282 s on 32 vCPUs (AMD EPYC).", "PBEsol relaxation in VASP, 2 runs (24 atoms): 192 to 200 s each on 16 vCPUs (AMD EPYC).", "PBEsol forces on displaced atoms in VASP, 3 runs (24 atoms): 922 to 1,683 s each on 16 vCPUs (AMD EPYC, Intel Xeon).", "r²SCAN+rVV10 relaxation in VASP (24 atoms): 772 s on 16 vCPUs (AMD EPYC).", "PBEsol permittivity and Born charges by perturbation theory in VASP, 2 runs (24 atoms): 619 to 623 s each on 16 vCPUs (AMD EPYC).", "r²SCAN+rVV10 forces on displaced atoms in VASP, 4 runs (24 atoms): 664 to 1,173 s each on 16 vCPUs (AMD EPYC, Intel Xeon).", "r²SCAN+rVV10 relaxation under constant forces in VASP (24 atoms): 1,143 s on 16 vCPUs (AMD EPYC).", "r²SCAN+rVV10 levels on a fine mesh in VASP (24 atoms): 605 s on 16 vCPUs (AMD EPYC).", "PBEsol relaxation under constant forces in VASP (24 atoms): 253 s on 16 vCPUs (Intel Xeon).", "PBEsol levels on a fine mesh in VASP, 2 runs (24 atoms): 275 to 353 s each on 16 vCPUs (Intel Xeon).", "LDA relaxation in VASP (24 atoms): 257 s on 16 vCPUs (AMD EPYC).", "LDA forces on displaced atoms in VASP, 2 runs (24 atoms): 137 to 882 s each on 16 vCPUs (AMD EPYC).", "LDA permittivity and Born charges by perturbation theory in VASP (24 atoms): 763 s on 16 vCPUs (AMD EPYC).", "LDA relaxation under constant forces in VASP (24 atoms): 142 s on 16 vCPUs (AMD EPYC).", "LDA levels on a fine mesh in VASP (24 atoms): 285 s on 16 vCPUs (AMD EPYC).", "HSE06 single point in VASP (24 atoms): 711 s on 32 vCPUs (AMD EPYC).", "dielectric-dependent hybrid single point in VASP (24 atoms): 610 s on 32 vCPUs (AMD EPYC)."]}